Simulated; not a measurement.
{"formula": "NiPu2HfS5", "space_group": "Cmc2_1", "property": "magnetic ground state among collinear orders", "method": {"name": "r²SCAN", "program": "dft", "known_error": "On compounds of Ce, Yb and the actinides in our tests, it told rightly whether a magnet has a net moment or is an antiferromagnet in 29 of 41, and gave moments to 30 of 43 that have no magnetic order."}, "notes": ["The moments are spins alone, and a site's is that within a sphere whose radius is about 0.4 of its atom's shortest bond.", "A label such as Pu1 counts that element's sites, in the structure's order.", "The values with spin–orbit coupling rest on a further run, with no atom moved and the spins started along c. All the others leave it out. A small change in an actinide's spin doesn't show that the coupling matters little.", "The polarisation is averaged over about 0.1 eV.", "Moments that are too large can reverse the polarisation's sign, as they do in iron.", "A partly filled 5f shell has several states in r²SCAN, and a calculation can end in one that is up to 0.1 eV per atom above the lowest, with another gap and another ranking of the magnetic orders. In our tests, r²SCAN's volumes for metals with moments on plutonium ran from 6% too small to 10% too large.", "The moments on plutonium are the spins alone, without the orbital moment, which opposes the spin and is usually as large or larger. The real moments on plutonium, and their order, may be quite different, and in many such metals they vanish. With five 5f electrons plutonium's real moment is about 1 μB at most, and with six it is zero, so a larger spin here doesn't mean a larger real moment.", "In our tests r²SCAN made most magnetic metals' net moments too large, a few by over half. A weak moment can be several times too large, and even a large one may not be real."], "caution": "Some of these results are doubtful; see the notes after them.", "structure": {"cell": {"a": 3.726, "b": 16.196, "c": 11.588}, "sites": [["Ni", "4a", 0, 0.0638, 0], ["Pu", "4a", 0, 0.3789, 0.2782], ["Pu", "4a", 0, 0.394, 0.9263], ["Hf", "4a", 0, 0.3235, 0.5993], ["S", "4a", 0, 0.0003, 0.8328], ["S", "4a", 0, 0.1612, 0.5992], ["S", "4a", 0, 0.1943, 0.2551], ["S", "4a", 0, 0.1949, 0.9464], ["S", "4a", 0, 0.4762, 0.5985]], "relaxed_in": "r²SCAN", "starting_structure": "a calculated one from the Alexandria database"}, "values": {"magnetic_order": "ferrimagnetic", "kind_of_order_is_decided_in_this_method": false, "net_moment_μB_per_formula_unit": 10.0, "magnetisation_T": 0.67, "site_moments_μB": {"Ni": -0.32, "Pu1": 4.77, "Pu2": 4.8, "Hf": 0.04, "S1": -0.1, "S2": -0.06, "S3": -0.03, "S5": -0.05}, "spin_polarisation_at_fermi_level_percent": 79, "with_spin_orbit": {"sizes_of_spin_moments_μB": {"Ni": 0.28, "Pu": 4.59}, "net_spin_moment_μB_per_formula_unit": 9.69}, "without_it_on_the_same_k_points": {"sizes_of_spin_moments_μB": {"Ni": 0.32, "Pu": 4.78}, "net_spin_moment_μB_per_formula_unit": 10.0}, "list_of_orders": [{"order": "parallel spins on Pu1 and Pu2 with Ni opposed", "energy_meV_per_magnetic_atom": 0}, {"order": "spins opposed in none of the Pu1–Pu2 pairs at 4.06 Å, all at 4.08 Å, all at 5.10 Å, none at 5.51 Å, all at 5.53 Å and all of the Pu2–Pu2 pairs at 6.73 Å", "energy_meV_per_magnetic_atom": 0.1}, {"order": "spins opposed in none of the Pu1–Pu2 pairs at 4.06 Å, all at 4.08 Å, none at 5.10 Å, none at 5.51 Å, all at 5.53 Å and all of the Pu2–Pu2 pairs at 6.73 Å", "energy_meV_per_magnetic_atom": 0.7}, {"order": "spins opposed in all of the Pu1–Pu2 pairs at 4.06 Å, all at 4.08 Å, all at 5.10 Å, all at 5.51 Å, all at 5.53 Å and none of the Pu2–Pu2 pairs at 6.73 Å", "energy_meV_per_magnetic_atom": 24}]}, "ground_state": {"method": "r²SCAN", "program": "dft", "energy_above_hull_meV_per_atom": 10}, "notes_on_the_results": {"notes": ["By their coarse meshes of k-points, the list's energies can be several meV off.", "The magnetic order is undecided, since the lowest states are too close to rank with confidence. One of them has opposed spins and no net moment, and the values are for another. The pairs that S bridges at over 140° are Ni–S–Pu at 5.42 Å (168°), all opposed; and Pu–S–Pu at 5.51 Å (169°) and 5.53 Å (149°), all parallel.", "This is the lowest state found from 15 collinear starts. The list's distances and energies, per Pu, are from rougher runs with fewer k-points, on the structure relaxed from parallel spins. With the full k-points, and relaxed only where that promised a gain, the best other state whose large spins aren't parallel lies 0.2 meV per Pu higher. The list leaves out further states, from +0.7 up.", "It isn't a half-metal: the majority spin has a gap of 0.08 eV, but the bands that touch have opposite spins. DFT can miss strong correlation in the 5f bands of plutonium, so the real states at the Fermi level may be quite different.", "The ground state's bands, in r²SCAN, touch or overlap only slightly, and that functional can close a real gap.", "Spin–orbit coupling takes the ground state's density of states at the Fermi level from 0.09 to 0.22 per eV per atom."]}}